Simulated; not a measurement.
{"material": "CsTe2O6", "space_group": "Fd-3m (227)", "method": "Plane-wave PAW DFT in our DFT code, on a perfect, fully ordered crystal, which may really be disordered, or stable only at another pressure or temperature. The main method, r²SCAN, relaxed it at 0 K within its space group, and searched its primitive cell for a lower electronic or magnetic state. Its Fermi surface is in r²SCAN, PBEsol, LAK (the meta-GGA of Lebeda, Aschebrock and Kümmel), HSE06 and r²SCAN with spin–orbit coupling, all from that structure and any moments, with no further search. Spin–orbit coupling is left out unless it's named. The interpolated bands were cut into sheets at a row of energies, for a thermal mean at 295 K, and Chambers's formula was summed over the electrons' semiclassical orbits on them, without magnetic breakdown. Except in any section on phonons, the scattering isn't calculated. Every state is assumed to have either the same mean free path λ or the same relaxation time, whose size then cancels from the weak-field Hall coefficient.", "definitions": "The Hall tensor R is that of E = (R B) × J, and is negative for electrons. Its mean is a third of its trace. The Hall density is 1/|eR|, from that mean, and counts the carriers only for a single round pocket. ρλ is the resistivity times an equal path, and its mean is that of the mean conductivity. The Hall mobility is the size of the mean R over the mean resistivity, so in an anisotropic metal it mixes directions. It's left out where the anisotropy is extreme, or puts it above the mobility for every choice of axes. The ballistic conductance is per area of the named plane. x lies along a, y in the plane of a and b, and z at right angles to both.", "tests": "Our tests, as shares of a Hall tensor's largest component (or of 0.5e-10 m³/C, if that is more), for assumed scattering: in the main method, finer meshes and sheets moved about 4,000 metals' tensors at 0 K by a median 0.3%, about one in 100 by over 10%, and the worst by 56%. Our own sum over the triangles stands in for the orbits where the usual sheets failed, where ρλ differs over tenfold between directions, or where the tensors at 0 and 295 K lie very far apart. In PBEsol, VASP with BoltzTraP2 repeated 131 cells of up to 8 atoms within a median 2.5% for equal paths and 5% for equal times, though a tenth were over about 20% off, and the worst 73%. The finer settings moved the mean transverse magnetoresistance at 100 T nm by a median 0.3% of itself and up to 20%, where it's over 0.001%. HSE06's k-mesh is twice as coarse as the others', and neither it nor the phonons' meshes were tested.", "lab_check": "Our Hall coefficients missed their lab check, which was fixed beforehand for equal paths. In 15 nonmagnetic compounds at room temperature, two of them silicides and none an aluminide, the main method's differed from the measured ones by a median 59%, with one sign wrong, and 5 of 14 elements' signs were wrong too. For equal times the compounds' differed by 57%, with no sign wrong. With the phonons' own scattering they differed by 39%, with no sign wrong, in the 14 that gave a value. Most of the measurements are of films or were read off figures, and three doubtful ones were left out. Other studies of three of our worst misses, which we looked for only afterwards, differ from those used by up to tenfold and lie nearer to ours, so these figures may overstate our errors up to twofold.", "doubts": ["Some of these results are doubtful; see the notes after them."], "with_the_phonons'_scattering": "Its phonons weren't calculated, so its stability is unchecked too.", "Hall_coefficient_at_295_K_for_assumed_scattering_1e-10_m3_C": {"r²SCAN": {"equal_mean_free_paths": 46.7, "equal_relaxation_times": -16.4}, "PBEsol": {"equal_mean_free_paths": 42.7, "equal_relaxation_times": -19.0}, "LAK": {"equal_mean_free_paths": 50.8, "equal_relaxation_times": -13.3}, "HSE06": {"equal_mean_free_paths": 52.8, "equal_relaxation_times": -10.8}, "r²SCAN with spin–orbit coupling": {"equal_mean_free_paths": 47.5, "equal_relaxation_times": -20.1}}, "its_mean_for_equal_paths": {"sign": "All 5 methods with a value have it positive, though they share that assumption.", "range_across_methods_1e-10_m3_C": 10.1, "as_percent_of_their_mean_size": 21.0, "equal_times_give_the_opposite_sign_in": ["r²SCAN", "PBEsol", "LAK", "HSE06", "r²SCAN with spin–orbit coupling"]}, "by_band_in_r²SCAN_for_equal_paths": {"about": "The bands near the Fermi level, upwards in energy, but for those with next to no part. Two that a screw axis sticks together on a face of the zone count as one.", "bands": [{"percent_of_the_conductivity": 50.8, "part_of_the_mean_Hall_coefficient_1e-10_m3_C": 160.0}, {"percent_of_the_conductivity": 49.2, "part_of_the_mean_Hall_coefficient_1e-10_m3_C": -113.0}]}, "magnetoresistance": {"about": "The rise of the resistivity in a field, in % and to no finer than 0.001, for equal paths. It depends only on the field times the path. A mean is over fields and currents along x, y and z. These values have no lab check.", "transverse_mean": {"r²SCAN": {"100 T nm": 8.9, "1000 T nm": 300.0}, "PBEsol": {"100 T nm": 8.0, "1000 T nm": 280.0}, "LAK": {"100 T nm": 9.6, "1000 T nm": 310.0}, "HSE06": {"100 T nm": 9.7, "1000 T nm": 320.0}, "r²SCAN with spin–orbit coupling": {"100 T nm": 8.4, "1000 T nm": 300.0}}, "longitudinal_mean": {"r²SCAN": {"100 T nm": 1.1, "1000 T nm": 11.0}, "PBEsol": {"100 T nm": 1.1, "1000 T nm": 12.0}, "LAK": {"100 T nm": 1.1, "1000 T nm": 10.0}, "HSE06": {"100 T nm": 1.1, "1000 T nm": 9.9}, "r²SCAN with spin–orbit coupling": {"100 T nm": 1.0, "1000 T nm": 11.0}}}, "Fermi_surface": {"r²SCAN": {"rho_lambda_1e-16_ohm_m2": 156.0, "mean_speed_1e5_m_s": 6.25, "ballistic_conductance_1e15_S_m2": {"(001)": 0.0448, "(110)": 0.0492, "(111)": 0.0509}}, "PBEsol": {"rho_lambda_1e-16_ohm_m2": 144.0, "mean_speed_1e5_m_s": 5.82, "ballistic_conductance_1e15_S_m2": {"(001)": 0.0489, "(110)": 0.0531, "(111)": 0.0544}}, "LAK": {"rho_lambda_1e-16_ohm_m2": 165.0, "mean_speed_1e5_m_s": 6.37, "ballistic_conductance_1e15_S_m2": {"(001)": 0.042, "(110)": 0.0463, "(111)": 0.0482}}, "HSE06": {"rho_lambda_1e-16_ohm_m2": 166.0, "mean_speed_1e5_m_s": 7.26, "ballistic_conductance_1e15_S_m2": {"(001)": 0.0417, "(110)": 0.046, "(111)": 0.0479}}, "r²SCAN with spin–orbit coupling": {"rho_lambda_1e-16_ohm_m2": 158.0, "mean_speed_1e5_m_s": 6.1, "ballistic_conductance_1e15_S_m2": {"(001)": 0.0443, "(110)": 0.0485, "(111)": 0.05}}}, "at_0_K": {"Hall_coefficient_1e-10_m3_C": {"r²SCAN": {"equal_mean_free_paths": 54.2, "equal_relaxation_times": -12.7}, "PBEsol": {"equal_mean_free_paths": 50.0, "equal_relaxation_times": -15.9}, "LAK": {"equal_mean_free_paths": 58.7, "equal_relaxation_times": -8.68}, "HSE06": {"equal_mean_free_paths": 58.6, "equal_relaxation_times": -7.22}, "r²SCAN with spin–orbit coupling": {"equal_mean_free_paths": 55.6, "equal_relaxation_times": -15.7}}, "largest_change_of_a_component_with_finer_meshes_and_sheets_in_r²SCAN": {"equal_mean_free_paths": {"1e-10_m3_C": 0.056, "percent_of_the_largest_component": 0.1}, "equal_relaxation_times": {"1e-10_m3_C": 0.048, "percent_of_the_largest_component": 0.4}}}, "copper_calculated_likewise": {"Hall_coefficient_at_295_K_1e-10_m3_C": {"with_the_phonons'_scattering": {"r²SCAN": -0.399, "PBEsol": -0.389, "RPBE": -0.477}, "equal_mean_free_paths": {"r²SCAN": -0.357, "PBEsol": -0.358, "LAK": -0.35, "HSE06": -0.375}, "equal_relaxation_times": {"r²SCAN": -0.452, "PBEsol": -0.453, "LAK": -0.444, "HSE06": -0.472}}, "transverse_magnetoresistance_at_100_T_nm_percent": {"r²SCAN": 0.027, "PBEsol": 0.027, "LAK": 0.027, "HSE06": 0.028}}, "structure_in_r²SCAN": {"conventional_cell": {"lengths_A": [10.445, 10.445, 10.445], "angles_deg": [90.0, 90.0, 90.0]}, "primitive_vectors_A": [[0.0, 5.2225, 5.2225], [5.2225, 0.0, 5.2225], [5.2225, 5.2225, 0.0]], "fractional_sites": [["Cs", 0.75, 0.75, 0.75], ["Cs", 0.5, 0.5, 0.5], ["Te", 0.125, 0.125, 0.125], ["Te", 0.125, 0.125, 0.625], ["Te", 0.125, 0.625, 0.125], ["Te", 0.625, 0.125, 0.125], ["O", 0.4418, 0.0582, 0.0582], ["O", 0.0582, 0.4418, 0.4418], ["O", 0.0582, 0.4418, 0.0582], ["O", 0.4418, 0.0582, 0.4418], ["O", 0.0582, 0.0582, 0.4418], ["O", 0.4418, 0.4418, 0.0582], ["O", 0.8082, 0.1918, 0.8082], ["O", 0.1918, 0.8082, 0.1918], ["O", 0.1918, 0.8082, 0.8082], ["O", 0.8082, 0.1918, 0.1918], ["O", 0.1918, 0.1918, 0.8082], ["O", 0.8082, 0.8082, 0.1918]]}, "notes_on_the_results": {"doubts": ["In r²SCAN, LAK, HSE06 and r²SCAN with spin–orbit coupling its Fermi surface is small, so a slight shift of its bands or slight doping could change these values greatly.", "The mean Hall coefficient's sign depends on the scattering: r²SCAN's for equal paths is the opposite of that for equal times, and so may be wrong.", "In r²SCAN its bands' parts of the mean Hall coefficient for equal paths nearly cancel, so unequal scattering could change even its sign."]}, "run_times": ["r²SCAN relaxation of the crystal, with a search for lower electronic states, in our DFT code (18 atoms): 102 s on 32 vCPUs (Intel Xeon).", "r²SCAN Fermi sheets at 295 K, with their orbits in a magnetic field, in our DFT code (18 atoms): 175 s on 16 vCPUs (Intel Xeon).", "r²SCAN Fermi sheets at 0 K, with their orbits in a magnetic field, in our DFT code, 2 runs (18 atoms): 22 to 77 s each on 16 vCPUs (AMD EPYC, Intel Xeon).", "PBEsol Fermi sheets at 295 K, with their orbits in a magnetic field, in our DFT code (18 atoms): 123 s on 16 vCPUs (Intel Xeon).", "PBEsol Fermi sheets at 0 K, with their orbits in a magnetic field, in our DFT code (18 atoms): 16 s on 16 vCPUs (AMD EPYC).", "LAK Fermi sheets at 295 K, with their orbits in a magnetic field, in our DFT code (18 atoms): 194 s on 16 vCPUs (Intel Xeon).", "LAK Fermi sheets at 0 K, with their orbits in a magnetic field, in our DFT code (18 atoms): 60 s on 16 vCPUs (Intel Xeon).", "HSE06 Fermi sheets at 295 K, with their orbits in a magnetic field, in our DFT code (18 atoms): 333 s on 16 vCPUs (Intel Xeon).", "HSE06 Fermi sheets at 0 K, with their orbits in a magnetic field, in our DFT code (18 atoms): 326 s on 16 vCPUs (AMD EPYC 9755).", "r²SCAN with spin–orbit coupling Fermi sheets at 295 K, with their orbits in a magnetic field, in our DFT code (18 atoms): 318 s on 16 vCPUs (Intel Xeon).", "r²SCAN with spin–orbit coupling Fermi sheets at 0 K, with their orbits in a magnetic field, in our DFT code (18 atoms): 69 s on 16 vCPUs (Intel Xeon)."]}